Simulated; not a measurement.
{"property": "binding of a point defect to a dislocation", "host": "GaN", "host_structure": "wurtzite", "dislocation": "threading edge (a-type) dislocation", "burgers_vector": "1/3⟨11-20⟩, 3.18 Å long", "line": "[0001]", "glide_plane": "{1-100}", "form": "5/7 ring (rings as seen along the line)", "defect": "In in place of Ga", "series": ["Substitutes for Ga, and its vacancy, at the threading edge (a-type) dislocation (5/7 ring) in GaN, by defect", "In in place of Ga at the dislocations of GaN, by dislocation"], "definition": "The defect's energy in the perfect crystal less that at its best place found at the core, each over the same cell without it, so that a positive value means attraction. The defect is defined by the atoms added and removed, and may take any shape. The main value has the Fermi level 51% of the way up each method's own gap, which is about as near to the middle as the clean cores stay neutral in HSE06, and on each side the charge that HSE06 makes stable there, among those found. The cores' own bands keep their filling.", "cell": "A periodic cell of 680 atoms, 10.4 Å long along the line, has two straight dislocations of opposite sign. Each lies 17 Å from the nearest other, and the cell was strained to cancel its mean stress, except along the line. One dislocation takes the defect.", "method": "Plane-wave PAW DFT in our DFT code, at 0 K, with no vibrations or spin–orbit coupling. Every run has a cutoff of 330 eV (the middle of its fade, and below the program's default for many elements) and Gaussian smearing of 0.01 eV. r²SCAN relaxed the structures, at its own lattice. The values in HSE06 and a dielectric-dependent r²SCAN hybrid (18.4% exact exchange, which is 1/ε∞ in r²SCAN) are single points on those. Each supercell's energy follows our DFT code's search for lower electronic states, magnetic ones included. The reference is a perfect supercell of 672 atoms with the same length along the line. Forces are under 0.02 eV/Å, at the k-point (¼, ¼, ¼). Charged cells have Kumagai and Oba's correction, with r²SCAN's static permittivity (a mean of 9.9), and the two cells are aligned by the potential at the atoms farthest from the cores. A charge counts only where our own test finds its carriers bound to the defect, and not spread through the cell or along a core. A carrier that only a hybrid's own relaxation would trap is missed.", "search": "At the core the learned potential PET-MAD made 62 relaxations, from unlike sites and from random leaps. At each charge of the main search another learned potential relaxed 41 starts. DFT relaxed 23 structures: the lowest of those and some sites picked for their strain or bonding, and at other charges its own lowest and some with a bond opened. The perfect crystal was searched likewise, with 3 in DFT.", "known_errors": "This kind of calculation missed its small check against measurements. In Si, r²SCAN binds neutral O 44% and neutral B 90% more strongly than measured, and neutral Au 53% more weakly, though measurements average over sites. A weaker check of sites, mostly against images of nitride alloys, passed with 9 of 10: in eight cases in GaN, AlN and diamond (four from one experiment) r²SCAN puts the solute on the observed side of the core, as its size alone would, and in GaN it picks the dislocation that gathers more Al, but not the one that gathers more Mg. Binding energies in other hosts, and the charge levels, are unchecked. In 15 repeats, a cell with 1.8 times the atoms changed r²SCAN's binding by 0.025 eV (3%) on average, and by up to 0.08 eV (20%) for a charged dopant in GaAs. In 5, a longer line changed it by 0.016 eV (1%) on average. In 29 random cases, two searches from different seeds, one twice as wide and neither with exchanges of atoms, gave main values within 0.05 eV in 25. For a vacancy and an interstitial in SiC they differed by 0.6 and 0.7 eV (19 and 66%). In 6 cases the energy at some charge differed by over 0.1 eV, so the other charges and the levels are less sure. On 67 bindings in 14 semiconductors, r²SCAN in VASP differed by 0.024 eV (2%) on average, and at most by 0.18 eV (43%), for Cu in InP. That leaves out five in which VASP ended in another spin state, and those in which it gave no value. In 58 tests of r²SCAN, PBEsol and RPBE on small cells, these settings gave forces within 0.5% of those at 600 eV with the default cores.", "charge": {"at_the_core": 0, "in_the_perfect_crystal": 0}, "binding_energy_eV": {"r²SCAN": 0.97, "HSE06": 0.95, "dielectric-dependent r²SCAN hybrid": 1.0}, "agreement": "All find attraction. They span 0.05 eV, or 5% of their mean size.", "second_code": {"about": "r²SCAN single points on the same structures and k-points, in VASP at 520 eV with its own PAW files and from the same starting moments, with the charge 0 on both sides.", "binding_eV": {"VASP": 0.95, "our DFT code": 0.97}}, "by_charge": {"+2": {"r²SCAN at the core": "leaves holes in a band", "r²SCAN in the perfect crystal": "leaves holes in a band"}, "+1": {"r²SCAN at the core": "4 N at 2.14–2.20 Å, 1.0 μB, but not stable while the clean core is neutral, so the core itself may hold these carriers", "r²SCAN in the perfect crystal": "not calculated"}, "0": {"r²SCAN at the core": "4 N at 2.16–2.20 Å, 0.0 μB", "r²SCAN in the perfect crystal": "4 N at 2.11–2.12 Å, 0.0 μB", "binding_eV": {"r²SCAN": 0.97, "HSE06": 0.95}}, "−1": {"r²SCAN at the core": "4 N at 2.17–2.22 Å, 1.0 μB", "r²SCAN in the perfect crystal": "not calculated"}, "−2": {"r²SCAN at the core": "4 N at 2.17–2.22 Å, 0.0 μB, but not stable while the clean core is neutral, so the core itself may hold these carriers", "r²SCAN in the perfect crystal": "leaves electrons in a band"}}, "charge_levels": {"about": "Transitions between the charges that count, in eV above the perfect crystal's valence edge, so with no shallow, hydrogen-like ones. HSE06 has only the charges that r²SCAN makes stable in or near its gap, at the core or in the crystal. The core's are given only within the window in which the clean core stays neutral, as judged by the clean array's bands and by opening a bond to trap two carriers, with like trials of one.", "r²SCAN": {"crystal's_gap": 2.37, "in_the_perfect_crystal": "none found", "window": [1.14, 1.99], "at_the_core": {"0/−1": 1.86}, "binding_eV_with_the_Fermi_level_at_the_window's_ends": [0.97, 1.1]}, "HSE06": {"crystal's_gap": 3.21, "in_the_perfect_crystal": "none found", "window": [1.6, 2.8], "at_the_core": {"0/−1": 2.62}, "binding_eV_with_the_Fermi_level_at_the_window's_ends": [0.95, 1.16]}}, "by_place": {"about": "r²SCAN's binding at each unlike place that it relaxed, with the charge 0 there and in the perfect crystal.", "columns": ["x from the core's middle (Å)", "y", "the clean site's volume (% over the crystal's)", "nearest atoms", "binding (eV)"], "rows": [[0.1, 3.7, 14.3, "4 N at 2.16–2.20 Å", 0.97], [-1.7, 3.0, 10.7, "4 N at 2.13–2.21 Å", 0.85], [0.1, 3.6, 14.3, "4 N at 2.16–2.22 Å", 0.74], [-2.1, 1.2, 4.9, "4 N at 2.13–2.18 Å", 0.42], [-13.5, 0.7, 0.1, "4 N at 2.10–2.12 Å", 0.0, "between the dislocations"], [-1.0, 0.1, 12.8, "3 N + 1 Ga at 2.06–2.34 Å", -0.32], [0.1, -4.7, -6.9, "4 N at 2.05–2.08 Å", -0.68]]}, "structures_in_r²SCAN": {"about": "Of the main states. Atoms are given in Å from the guest, with z along the line, and at the core y normal to {1-100}. The crystal's nearest neighbours are 1.95 Å apart. A Löwdin charge depends on its basis, and suits only a comparison of the two places.", "clean_core": {"period_ang": 5.18, "in_5.18_ang_of_line": {"rings_of_3_4_5_or_7_atoms": {"4": 1, "5": 2, "7": 2}, "atoms_without_their_four_usual_neighbours": {"Ga bonded to 1 Ga and 3 N": 2, "N bonded to 3 Ga and 1 N": 2}}, "shortest_and_longest_bonds_ang": {"Ga–N": [1.87, 2.1], "Ga–Ga": [2.23, 2.23], "N–N": [1.57, 1.57]}, "least_and_greatest_bond_angle_deg": [81, 135]}, "at_the_core": {"ang_from_the_core's_middle": 3.7, "side": "away from the extra half-plane (stretched)", "clean_site's_Voronoi_volume_percent_over_the_crystal's": 14.3, "clean_site's_neighbours": {"N": 4}, "electron's_potential_energy_at_the_clean_site_over_the_far_atoms'_eV": -0.39, "nearest_atoms": "4 N at 2.16–2.20 Å", "ang_off_its_site": 0.09, "host_atoms_that_moved_over_0.3_bonds": 0, "Lowdin_charge_e": 0.99, "moment_added_to_the_cell_muB": 0.0, "atoms": ["In 0.00 0.00 0.00", "N 0.00 0.00 2.16", "N 0.00 2.08 -0.61", "N -1.98 -0.74 -0.62", "N 1.98 -0.72 -0.62", "N 0.00 0.02 -3.13", "Ga 0.00 1.95 -2.57", "Ga 0.00 1.92 2.66", "Ga 1.93 -0.71 -2.57", "Ga -1.93 -0.72 -2.57", "Ga 1.89 -0.70 2.67", "Ga -1.89 -0.72 2.67", "Ga -1.69 2.90 0.04", "Ga 1.70 2.90 0.04", "Ga 2.24 -2.52 0.04", "Ga -2.24 -2.54 0.05"]}, "in_the_perfect_crystal": {"nearest_atoms": "4 N at 2.11–2.12 Å", "ang_off_its_site": 0.01, "host_atoms_that_moved_over_0.3_bonds": 0, "Lowdin_charge_e": 0.99, "moment_added_to_the_cell_muB": 0.0, "relaxation_volume_from_the_cell's_pressure_ang3": 7.5, "atoms": ["In 0.00 0.00 0.00", "N -1.73 -1.00 -0.68", "N 1.73 -1.00 -0.68", "N 0.00 2.00 -0.68", "N 0.00 0.00 2.12", "N 0.00 0.00 -3.20", "Ga 1.62 -0.93 -2.61", "Ga -1.62 -0.93 -2.61", "Ga 0.00 1.87 -2.61", "Ga -1.61 -0.93 2.64", "Ga 1.61 -0.93 2.64", "Ga 1.62 -2.79 0.01", "Ga 0.00 1.86 2.64", "Ga -1.62 -2.79 0.01", "Ga 3.23 -0.01 0.01", "Ga -3.23 -0.01 0.01", "Ga -1.61 2.80 0.01", "Ga 1.61 2.80 0.01"]}}, "run_times": ["r²SCAN relaxation of the host alone in the dipole's cell, with a search for lower electronic states, in our DFT code (680 atoms): 716 s on 32 vCPUs (AMD EPYC).", "a search of a defect's sites and shapes, with the learned potential PET-MAD, 2 runs (672 to 680 atoms): 145 to 258 s each on 16 vCPUs (AMD EPYC, Intel Xeon).", "r²SCAN relaxation of the defect in the dipole's cell, with a search for lower electronic states, in our DFT code, 17 runs (680 atoms): 646 to 9,691 s each on 32 vCPUs (AMD EPYC, Intel Xeon).", "relaxations with a learned potential, and not DFT, 8 runs (672 to 680 atoms): 5 to 12 s each on one shared H100.", "r²SCAN relaxation of the defect in the dipole's cell, with a search for lower electronic states, in our DFT code, 6 runs (680 atoms): 48 to 382 s each on one H100.", "r²SCAN relaxation of the host after the guest has left, in the dipole's cell, with a search for lower electronic states, in our DFT code, 2 runs (680 atoms): 2,634 to 2,719 s each on 32 vCPUs (AMD EPYC).", "HSE06 single point of the defect in the dipole's cell, with a search for lower electronic states, in our DFT code, 3 runs (680 atoms): 86 to 91 s each on one H100.", "HSE06 single point of the host alone in the dipole's cell, with a search for lower electronic states, in our DFT code (680 atoms): 82 s on one H200.", "HSE06 single point of the defect in the dipole's cell, with a search for lower electronic states, in our DFT code (680 atoms): 84 s on one H200.", "r²SCAN relaxation of carriers that the clean core traps, in the dipole's cell, with a search for lower electronic states, in our DFT code, 8 runs (680 atoms): 849 to 7,930 s each on 32 vCPUs (AMD EPYC, Intel Xeon).", "HSE06 single point of carriers that the clean core traps, in the dipole's cell, with a search for lower electronic states, in our DFT code (680 atoms): 81 s on one H200.", "HSE06 single point of carriers that the clean core traps, in the dipole's cell, with a search for lower electronic states, in our DFT code, which lacked memory, which ended unfinished, 2 runs: 1,115 to 1,373 s each on 60 vCPUs (Intel Xeon).", "HSE06 single point of carriers that the clean core traps, in the dipole's cell, with a search for lower electronic states, in our DFT code (680 atoms): 106 s on one H100.", "HSE06 single point of carriers that the clean core traps, in the dipole's cell, with a search for lower electronic states, in our DFT code (680 atoms): 3,462 s on 32 vCPUs (Intel Xeon).", "dielectric-dependent r²SCAN hybrid single point of the defect in the dipole's cell, with a search for lower electronic states, in our DFT code (680 atoms): 107 s on one H200.", "dielectric-dependent r²SCAN hybrid single point of the host alone in the dipole's cell, with a search for lower electronic states, in our DFT code (680 atoms): 101 s on one H200.", "r²SCAN relaxation of the host alone in the perfect supercell, with a search for lower electronic states, in our DFT code (672 atoms): 531 s on 32 vCPUs (AMD EPYC).", "r²SCAN relaxation of the defect in the perfect supercell, with a search for lower electronic states, in our DFT code, 3 runs (672 atoms): 632 to 759 s each on 32 vCPUs (AMD EPYC).", "HSE06 single point of the defect in the perfect supercell, with a search for lower electronic states, in our DFT code (672 atoms): 79 s on one H200.", "HSE06 single point of the host alone in the perfect supercell, with a search for lower electronic states, in our DFT code (672 atoms): 81 s on one H100.", "dielectric-dependent r²SCAN hybrid single point of the defect in the perfect supercell, with a search for lower electronic states, in our DFT code (672 atoms): 107 s on one H200.", "dielectric-dependent r²SCAN hybrid single point of the host alone in the perfect supercell, with a search for lower electronic states, in our DFT code (672 atoms): 99 s on one H200."]}